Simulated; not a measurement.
{"formula": "ScAu2Zn2", "space_group": "P2_1/m", "property": "optical response and colour of a metal", "method": {"name": "r²SCAN", "program": "dft", "known_error": "In our tests on 21 metals, its reflectance near 633 nm missed the measured one by 4 percentage points in the median, but by 19 to 28 in copper, TiN and AuAl₂, and in an earlier test by 38 in VN."}, "notes": ["The spectrum is that of independent particles, without local fields or spin–orbit coupling. The free electrons' damping isn't calculated, but taken as 0.1 eV. The transitions between bands are smeared by 0.1 eV, and their lifetimes, which would smooth peaks and dips, are left out.", "A reflectance is a flat surface's at normal incidence, and the colour is that of its mirror reflection in daylight. They and ε are means over polarisations. The film is free-standing and has that mean ε, and the sunlight is AM1.5G. The sphere is far smaller than the wavelength, and a value for a range is a mean over photon energy.", "r²SCAN puts the filled d bands of Au too high, so any transitions from them begin too low, in a true metal by some tenths of an eV.", "The lowest plasmon is taken as the first energy at which ε₁ rises through zero with an ε₂ under 2, or under 5 if that zero is sharp. The strongest peak of energy loss can lie far higher. Over 8 eV ε₁ often grazes zero, so the plasmon can be many eV wide, and another zero could have counted. Its energy hasn't been tested against measurement."], "values": {"unscreened_plasma_energy_of_free_electrons_eV": 4.45, "least_unscreened_plasma_energy_over_polarisations_eV": 3.3, "polarisation_of_plasmon_and_onset": "in the direction in which the crystal conducts best", "lowest_plasmon_eV": 11.81, "interband_onset_eV": null, "reflectance_percent": {"450 nm": 55, "550 nm": 58, "633 nm": 64, "650 nm": 65}, "permittivity_at_633_nm": {"ε1": -9.3, "ε2": 22}, "interband_ε2": {"0.5 eV": 59, "0.75 eV": 50, "1 eV": 41, "1.25 eV": 40, "1.5 eV": 32, "2 eV": 21, "3 eV": 12, "5 eV": 8.3}, "plasmonic_quality_−ε1/ε2_at_633_nm": 0.42, "colour_CIELAB": {"L*": 81, "a*": 2, "b*": 5, "C*": 5}, "sunlight_absorbed_by_an_opaque_piece_percent": 36, "daylight_through_a_10_nm_film_percent": 24, "width_of_hyperbolic_range_eV": 0.0, "absorption_of_a_small_sphere_in_water_um2_per_um3": {"400 to 700 nm": 17, "700 to 1350 nm": 4.1}, "mean_interband_ε2_from_800_to_2500_nm": 43}, "structure": {"cell": {"a": 4.815, "b": 4.851, "c": 7.542, "beta": 108.32}, "sites": [["Sc", "2e", 0.1003, 0.25, 0.296], ["Au", "2e", 0.6947, 0.25, 0.4822], ["Au", "2e", 0.8924, 0.25, 0.8962], ["Zn", "2e", 0.311, 0.25, 0.7014], ["Zn", "2e", 0.481, 0.25, 0.0754]], "relaxed_in": "r²SCAN", "starting_structure": "a calculated one from the Alexandria database"}, "ground_state": {"method": "r²SCAN", "program": "dft", "energy_above_hull_meV_per_atom": 48, "magnetic_order": "none"}, "notes_on_the_results": {"notes": ["The free electrons' plasma energy is 4.45 eV (5.1 along a, 4.7 along b and 3.3 perpendicular to the ab plane). The plasmon is given for light polarised in the direction in which the crystal conducts best. With the transitions between bands, the lowest plasmon lies at 11.81 eV, where that polarisation's ε₁ rises through zero and ε₂, with the free electrons' part, is 1.2.", "For light polarised in the direction in which the crystal conducts best, the ε₂ of the transitions between bands is already over 1 at 0.3 eV, the lowest energy that is looked at, so no onset is given. A clear window, in which it stays under 1 just above the plasmon, is looked for only where the plasmon lies under 5 eV.", "At 633 nm, depending on the polarisation, the reflectance runs from 62 to 67%, a contrast of 5 points.", "The absorption of a small sphere of it in water has no strong, clear peak between 0.5 and 5 eV, but rises to 63 μm² per μm³ by 5 eV. The sphere's plasmon needs ε₁ near −3.5 and a small ε₂.", "From 0.60 eV to 1.29 eV, ε₁ is negative for one polarisation and positive for another, and that is the widest of several such stretches. But to count as hyperbolic it has to be larger in size than ε₂ in both, and no such range is 0.05 eV wide. Within that stretch it comes nearest at 0.96 eV, where ε is −29 + 46i along b and 15 + 50i nearly perpendicular to the ab plane."]}, "run_times": {"this_property": ["r²SCAN single point with independent-particle optics (10 atoms, 324 k-points, 134 bands, k·p interpolation between the k-points): 3.0 min on 4 vCPUs (AMD EPYC)."]}}